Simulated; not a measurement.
{"formula": "RhSbP", "space_group": "P2_1/c", "property": "Bader charges", "method": {"name": "r²SCAN, with Bader's analysis of the density", "program": "our DFT code", "known_error": "In our tests on over 100 crystals, our DFT code's and VASP's mean charges of an element differed by 0.01 e in the median, and by about 0.3 e at most, in perchlorates, where our DFT code's match a calculation with all the electrons."}, "notes": ["A Bader charge is not an oxidation state: in a salt it's usually smaller, and in an alloy it also counts how the atoms share the space.", "Our own script averages the atoms' charges, and gives any maximum of the density on a bond between two like atoms of a non-metal or metalloid to those atoms.", "The values leave out spin–orbit coupling."], "caution": "The crystal's structure or ground state is in some doubt; see the notes after the results.", "values": {"mean_charges_e": {"Rh": -0.29, "Sb": 0.51, "P": -0.22}, "mean_basin_volumes_Å3": {"Rh": 16.6, "Sb": 21.5, "P": 17.3}}, "structure": {"cell": {"a": 6.239, "b": 6.199, "c": 6.256, "beta": 113.52}, "sites": [["Rh", "4e", 0.2058, 0.0158, 0.2032], ["Sb", "4e", 0.3421, 0.6237, 0.1402], ["P", "4e", 0.1488, 0.1364, 0.8273]], "relaxed_in": "r²SCAN", "starting_structure": "a calculated one from the Alexandria database"}, "ground_state": {"method": "r²SCAN", "program": "our DFT code", "energy_above_hull_meV_per_atom": 0, "magnetic_order": "none"}, "notes_on_the_results": {"notes": ["The remaining notes are on the crystal's structure and ground state.", "Without spin–orbit coupling, a narrow gap in r²SCAN of a compound of Sb, Te, Hg or Tl can be too wide as well as too narrow."]}, "run_times": {"this_property": ["Our DFT code, r²SCAN single point with Bader charges (12 atoms, 180 k-points): 29 s on 4 vCPUs (AMD EPYC)."]}}